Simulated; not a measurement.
{"formula": "PuSBr", "space_group": "Pmmn", "property": "magnetic ordering temperature, exchange couplings and magnons", "method": {"name": "r²SCAN+rVV10 fit to collinear orders' energies, with a classical Monte Carlo", "program": "The DFT code and UppASD 6.0.2", "known_error": "Our tests had too few crystals with such spins to give its error."}, "notes": ["The couplings are from the energies of collinear orders, with the relaxed crystal held. 23 runs were made, in cells of up to 24 atoms. The k-meshes have 30 to 108 points.", "The Curie–Weiss temperature is much rougher than an ordering temperature, and can have the wrong sign where couplings compete.", "With the same couplings, quantum spins S would have mean-field and Curie–Weiss temperatures (S + 1)/S times as large as these classical ones.", "The remaining notes are on the crystal's structure and ground state.", "A partly filled 5f shell has several states in r²SCAN, and a calculation can end in one that is up to 0.1 eV per atom above the lowest, with another gap and another ranking of the magnetic orders.", "r²SCAN puts the filled 5f levels of plutonium too high and the empty ones too low, so the real gap may be much wider than r²SCAN's.", "r²SCAN+rVV10 can choose the wrong magnetic order, or give one to a crystal that really has none."], "caution": "Some of these results are doubtful; see the notes after them.", "structure": {"origin_choice": 2, "cell": {"a": 4.287, "b": 5.427, "c": 7.749}, "sites": [["Pu", "2a", 0.25, 0.25, 0.1586], ["S", "2b", 0.25, 0.75, 0.0738], ["Br", "2b", 0.25, 0.75, 0.591]], "relaxed_in": "r²SCAN+rVV10", "starting_structure": "a calculated one, made by putting other elements into a structure from the Materials Project or the Crystallography Open Database and relaxing it with the learned potential PET-OMat"}, "values": {"neel_temperature_K": null}, "ground_state": {"method": "r²SCAN+rVV10", "program": "dft", "energy_above_hull_meV_per_atom": 51, "magnetic_order": "antiferromagnetic"}, "notes_on_the_results": {"notes": ["Because of the f moments of Pu, none of the figures below is given as a value.", "They are fitted to E = −Σ J e·e over pairs of unit vectors, so a positive J favours parallel spins. There are 8 couplings, out to 8.6 Å, which take in those of longer bonds. Of the couplings, 1 is too small to tell from none, and taken as none. The fit misses the energies by 0.09 meV per spin, where those energies span 30 meV per spin. The spins are Pu 5.0 μB, by the orders' net moments. Spin–orbit coupling is left out, and the functional describes the f moments of Pu badly, so what follows may be far from the truth.", "The chief couplings in meV, each with the first atom's number of such neighbours and how their spins lie: Pu–Pu +1.55 (4 at 4.24 Å, opposed), +3.18 (2 at 4.29 Å, parallel), +6.86 (2 at 5.43 Å, parallel), +0.18 (4 at 6.32 Å, parallel), +2.13 (4 at 6.92 Å, parallel), −5.13 (4 at 7.40 Å, opposed), +0.88 (2 at 8.57 Å, parallel).", "All of one atom's couplings add up to: Pu +45.4 meV. In such a sum each counts as positive where it favours this order. In the model, parallel spins lie 14 meV per spin above this order, with the structure held.", "In the model this order is stable against every small turn, so no spiral, canting or other order lies lower.", "In a classical Monte Carlo (UppASD) it orders at 129 K, against 176 K in mean field. In one direction its order has next to no stiffness, since its layers or chains are hardly coupled or since couplings cancel, and a lone layer or chain of such spins never quite orders. So the Monte Carlo's figure is only an estimate: the temperature at which the order spreads across the finite sample that was simulated, or across one of its layers. Whether and where the real crystal orders would depend on its anisotropy and on quantum fluctuations, which are left out. The Curie–Weiss temperature is +65 K for these classical spins.", "Magnons, by UppASD's linear spin-wave theory without anisotropy: their band is 24 meV wide, and long waves travel at 8.0 km/s in the fastest direction and 1.5 in the slowest.", "The remaining notes are on the crystal's structure and ground state.", "The crystal's relaxation moved far from the starting structure.", "The ground state's moments on plutonium are the spins alone, without the orbital moments that spin–orbit coupling brings. The real moments on plutonium, and their order, may be quite different, or they may vanish.", "Against the structure on which the magnetic orders were first compared, the lowest one's relaxation strains the crystal by up to 1.2% and shifts atoms by up to 0.05 Å."]}, "run_times": {"this_property": ["r²SCAN+rVV10 single point, 11 runs (spin-polarised): from 50 s (6 atoms, 108 k-points) to 3.5 min (12 atoms, 48 k-points) on 4 vCPUs, summing to 23 min.", "r²SCAN+rVV10 single point, 12 runs (spin-polarised): from 33 s (12 atoms, 60 k-points) to 11 min (24 atoms, 36 k-points) on 16 vCPUs, summing to 45 min.", "UppASD, classical Heisenberg Monte Carlo temperature scan with the model's ground state and spin waves (4 spins and 44 couplings per cell, supercells of some thousands of spins): 37 s on 16 vCPUs (AMD EPYC).", "Together these used 14 vCPU-hours."]}}